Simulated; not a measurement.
{"formula": "Ti2AuAl3", "space_group": "R-3m", "property": "magnetic ground state among collinear orders", "method": {"name": "r²SCAN", "program": "dft", "known_error": "On metals with no moment on V to Ni or in an f shell in our tests, it told rightly whether a magnet has a net moment or is an antiferromagnet in 4 of 7, gave moments to 7 of 18 that have no magnetic order, and made weak magnets' moments several times too large. Its competing phases and elements may have used any of our builds. Put on one zero, their energies agreed within 0.13 meV per atom in nine of ten, but about one magnetic run in fifty ended in another state."}, "notes": ["The moments are spins alone, and a site's is that within a sphere whose radius is about 0.4 of its atom's shortest bond.", "The values with spin–orbit coupling rest on a further run, with no atom moved and the spins started along c. All the others leave it out.", "r²SCAN can give a metal moments that are too large, or that the real one lacks, and can choose the wrong order."], "caution": "Some of these results are doubtful; see the notes after them.", "values": {"magnetic_order": "ferromagnetic", "kind_of_order_is_decided_in_this_method": false, "net_moment_μB_per_formula_unit": 1.56, "magnetisation_T": 0.19, "site_moments_μB": {"Ti": 0.65}, "spin_polarisation_at_fermi_level_percent": -40, "with_spin_orbit": {"sizes_of_spin_moments_μB": {"Ti": 0.57}, "net_spin_moment_μB_per_formula_unit": 1.32}, "without_it_on_the_same_k_points": {"sizes_of_spin_moments_μB": {"Ti": 0.57}, "net_spin_moment_μB_per_formula_unit": 1.34}, "list_of_orders": [{"order": "parallel spins", "energy_meV_per_magnetic_atom": 0}, {"order": "spins opposed in none of the Ti–Ti pairs at 3.01 Å, 1/3 at 3.20 Å and 2/3 at 6.05 Å", "energy_meV_per_magnetic_atom": 5.5}, {"order": "spins opposed in none of the Ti–Ti pairs at 3.01 Å, 1/3 at 3.20 Å and 1/3 at 6.05 Å", "energy_meV_per_magnetic_atom": 9.6}, {"order": "spins opposed in none of the Ti–Ti pairs at 3.01 Å, 2/3 at 3.20 Å and 2/3 at 6.05 Å (0.3 μB on Ti)", "energy_meV_per_magnetic_atom": 28}, {"order": "spins opposed in all of the Ti–Ti pairs at 3.01 Å, 1/3 at 3.20 Å and 1/3 at 6.05 Å", "energy_meV_per_magnetic_atom": 28}]}, "structure": {"cell": {"a": 5.195, "c": 12.407}, "sites": [["Ti", "6c", 0, 0, 0.3786], ["Au", "3a", 0, 0, 0], ["Al", "9d", 0.5, 0, 0.5]], "relaxed_in": "r²SCAN", "starting_structure": "a guess, made by putting other elements into another crystal's structure, and relaxing or resizing it with learned potentials"}, "ground_state": {"method": "r²SCAN", "program": "dft", "energy_above_hull_meV_per_atom": 18}, "notes_on_the_results": {"notes": ["By their coarse meshes of k-points, the list's energies can be several meV off.", "The polarisation is averaged over about 0.1 eV, and is negative since it favours the minority spin.", "Another structure of this formula, one from Alexandria in space group P6_3/mmc, lies 18 meV per atom below the crystal.", "The magnetic order is undecided, since the lowest states are too close to rank with confidence. One of them has opposed spins and no net moment, and the values are for another.", "This is the lowest state found from ten collinear starts. The list's distances and energies, per Ti, are from rougher runs with fewer k-points, on the structure relaxed from parallel spins. With the two compared states relaxed and with the full k-points, the best other state lies 3.9 meV per Ti higher. The list leaves out further states, from +32 up."]}}